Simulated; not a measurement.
{"formula": "LaYO3", "space_group": "P2_1/m", "property": "quasiparticle band gap", "method": {"name": "G₀W₀ from r²SCAN, without phonons or spin–orbit coupling, but for the values that name the coupling", "program": "dft", "known_error": "In our tests on 25 oxides such as SnO₂, CaO and LaAlO₃, G₀W₀ from r²SCAN missed 12 measured band gaps by 0.4 eV on average, either way, and lay 0.3 above 13 edges of absorption."}, "notes": ["r²SCAN puts the empty f levels of La among the d levels and mixes the two, which GW on fixed orbitals can't undo. Where those states form the conduction bottom, the gap can come out too wide. In our tests on eleven such crystals, a start from HSE06 gave from 0.7 eV less to 0.5 more than one from r²SCAN, and 0.2 less in the median, where in other wide gaps it gives 0.2 to 0.5 more.", "For the gap with spin–orbit coupling, each band edge is moved as the coupling moves it in r²SCAN.", "Excitons absorb light below this gap: by some tens of meV in a covalent semiconductor, by up to several tenths of an eV in an oxide, and by 1 to 4 eV where molecular ions or separate groups, such as NO₂⁻ or VO₄³⁻, hold them.", "The DFT code gives the quasiparticle levels, and our own scripts extrapolate them in plane waves and k-points and interpolate them onto a denser mesh of k-points.", "Coordinates of k are in the reciprocal axes of the conventional cell."], "caution": "Some of these results are doubtful; see the notes after them.", "values": {"band_gap_eV": 4.58, "gap_type": "direct, or nearly so", "valence_top_at": "Γ", "conduction_bottom_at": "Γ", "least_direct_gap_eV": 4.58, "numerical_error_eV": 0.11, "quasiparticle_weight_at_valence_top": 0.76, "quasiparticle_weight_at_conduction_bottom": 0.85, "gap_between_the_same_states_in_r²SCAN_eV": 3.25, "gap_between_the_same_states_with_bare_exchange_eV": 11.2, "band_gap_with_spin_orbit_eV": 4.58, "least_direct_gap_with_spin_orbit_eV": 4.58}, "structure": {"cell": {"a": 5.818, "b": 3.965, "c": 8.258, "beta": 100.87}, "sites": [["La", "2e", 0.2248, 0.25, 0.3928], ["Y", "2e", 0.3946, 0.25, 0.833], ["O", "2e", 0.0651, 0.25, 0.6587], ["O", "2e", 0.4341, 0.25, 0.1156], ["O", "2e", 0.5532, 0.25, 0.6183]], "relaxed_in": "r²SCAN", "starting_structure": "a calculated one from the Alexandria database"}, "ground_state": {"method": "r²SCAN", "program": "dft", "energy_above_hull_meV_per_atom": 97, "band_gap_eV": 3.24, "magnetic_order": "none"}, "notes_on_the_results": {"notes": ["Those differ slightly, which adds to the error of any difference between the runs, and can by itself fail a check.", "Other k-points, in another valley or along a flat band, lie so near an edge in energy that whether the gap is direct is too close to tell. Taken at face value, the valence band is 0.01 eV lower at the zone-boundary point k = (0, 0, 0.5) than at Γ.", "In r²SCAN the valence-band top is at a point near k = (0.5, 0.19, −0.5), where G₀W₀'s band is too near its own top to tell which is higher.", "On 40 k-points, with the screening and the empty bands cut off at 100 eV, G₀W₀'s gap is an unconverged 3.90 eV. Extrapolating the mesh, from 16 and 40 points, changes that by −0.01 eV. Extrapolating the basis, by runs with harder PAW files and cutoffs of up to 260 eV on a coarser mesh, and by a remainder that is fitted to higher cutoffs in small cells, changes it by +0.69 eV. The numerical error is about ±0.11 eV, mostly from the basis.", "Spin–orbit coupling changes r²SCAN's gap by under 0.02 eV.", "The remaining notes are on the crystal's structure and ground state.", "Another structure of this formula, one from the Materials Project in space group Pnma, lies 81 meV per atom below the crystal."]}, "run_times": {"this_property": ["G₀W₀@r²SCAN quasiparticle energies with their ground state, 2 runs (10 atoms, 465 bands, 100 eV screening cutoff): 11 s (4 k-points) and 40 s (16 k-points) on 4 vCPUs (AMD EPYC).", "G₀W₀@r²SCAN quasiparticle energies with their ground state (10 atoms, 40 k-points, 465 bands, 100 eV screening cutoff): 33 s on 16 vCPUs (AMD EPYC).", "G₀W₀@r²SCAN quasiparticle energies with their ground state, 2 runs (10 atoms, 4 k-points): 71 s (497 bands, 105 eV screening cutoff) and 3.9 min (940 bands, 165 eV screening cutoff) on 4 vCPUs (AMD EPYC).", "G₀W₀@r²SCAN quasiparticle energies with their ground state (10 atoms, 4 k-points, 1,821 bands, 260 eV screening cutoff): 6.1 min on 16 vCPUs (AMD EPYC).", "r²SCAN single point with band energies, 2 runs (10 atoms, 48 k-points): 7 s (bands at 2 k-points) and 9 s (bands at 17 k-points) on 4 vCPUs (AMD EPYC).", "r²SCAN+SOC single point with band energies (10 atoms, 48 k-points, with a search for the band edges over many further k-points): 11 s on 16 vCPUs (AMD EPYC).", "Together these used 2.2 vCPU-hours."]}}